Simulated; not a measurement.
{"formula": "LaMgFe2Al7", "space_group": "Pbam", "property": "surface energy and work function", "of": {"face": "(0 1 0)", "termination": "Al, with LaAl2 at 1.15 Å beneath it as cut"}, "method": {"name": "r²SCAN on a slab", "program": "dft", "known_error": "In our r²SCAN tests on four faces of Fe and Ni, work functions were 0.25 to 1.0 eV too low, and Fe's mean surface energy matched measurement; other magnets' are untested."}, "notes": ["The slab was started in the crystal's magnetic order, and no other was tried at the face.", "The surface stress is rough: in our test on one face of a metal, it went from 0.8 to 1.9 N/m with the mesh and the thickness.", "The moments are sizes, for each element's outermost atoms, however deep those lie. Each is within a sphere whose radius is about 0.4 of its atom's shortest bond, so a change in that bond at the face changes the value by that alone.", "The cut isn't flat, but goes round some atoms.", "The cut breaks 23.0 Al–Al (2.83 to 3.12 Å), 19.2 La–Al (3.23 to 3.33 Å) and 3.8 Fe–Al (2.36 Å) bonds per nm², for the two new faces together.", "The slab is bare and stoichiometric. A learned potential (PET-OMat) chose its cut and starting positions, from which r²SCAN relaxed it. A reconstruction may have been missed, and no other thickness was tried.", "The remaining notes are on the crystal's structure and ground state.", "r²SCAN puts the magnetic metals Cr, Fe and Co too low in energy beside many of their compounds, so one that has been made can seem unstable, most of all where that element is among its competing phases.", "r²SCAN can give a metal moments that are too large, or that the real one lacks, and can choose the wrong order."], "values": {"surface_energy_J_per_m2": 1.6, "work_function_eV": 3.85, "tensile_surface_stress_averaged_over_directions_N_per_m": 0.3, "outer_atoms_move_out_from_slab_middle_A": {"Al": -0.05}, "moment_within_spheres_of_topmost_atoms_μB": {"Fe": 1.65}, "their_moment_within_spheres_in_the_crystal_μB": {"Fe": 1.34}}, "structure": {"cell": {"a": 12.929, "b": 14.544, "c": 4.029}, "sites": [["La", "4g", 0.163, 0.1812, 0], ["Mg", "4g", 0.171, 0.4512, 0], ["Fe", "4g", 0.0319, 0.5886, 0], ["Fe", "4g", 0.1366, 0.8971, 0], ["Al", "2a", 0, 0, 0], ["Al", "2d", 0, 0.5, 0.5], ["Al", "4g", 0.0889, 0.7429, 0], ["Al", "4h", 0.0215, 0.866, 0.5], ["Al", "4h", 0.0496, 0.3229, 0.5], ["Al", "4h", 0.1549, 0.619, 0.5], ["Al", "4h", 0.1621, 0.0038, 0.5], ["Al", "4h", 0.2242, 0.8245, 0.5]], "relaxed_in": "r²SCAN", "starting_structure": "a calculated one from the Materials Project", "slab": {"atoms": 88, "thickness_A": 14.5, "surface_cell": {"a": 8.06, "b": 12.93, "gamma": 90.0}}}, "ground_state": {"method": "r²SCAN", "program": "dft", "energy_above_hull_meV_per_atom": 10, "magnetic_order": "antiferromagnetic"}, "notes_on_the_results": {"notes": ["Another cut of this face gives 1.52 J/m²."]}, "run_times": {"this_property": ["The learned potential PET-OMat, first guess at the structure, which DFT may not use (88 atoms): 14 s on 4 vCPUs (AMD EPYC).", "The learned potential PET-OMat, screening and relaxations of candidate slabs, 5 runs: from 8 s (at most 96 atoms) to 3.7 min (at most 200 atoms, 4 faces) on 16 vCPUs, summing to 9.0 min.", "r²SCAN relaxation in a fixed cell, 3 runs (88 atoms, 15 k-points, spin-polarised, cell with vacuum): from 2.1 min (5 steps) to 3.0 min (6 steps) on 16 vCPUs (AMD EPYC), summing to 7.8 min.", "r²SCAN relaxation in a fixed cell, 2 runs (176 atoms, 10 k-points, spin-polarised, cell with vacuum): 6.4 min (5 steps) and 8.1 min (6 steps) on 32 vCPUs (AMD EPYC).", "r²SCAN single point, 6 runs (88 atoms, spin-polarised): from 2.7 min (175 k-points) to 4.2 min (168 k-points) on 16 vCPUs (AMD EPYC), summing to 21 min.", "r²SCAN single point, 2 runs (176 atoms, 21 k-points, spin-polarised, cell with vacuum): 6.8 to 11 min each on 32 vCPUs (AMD EPYC).", "Together these used 27 vCPU-hours.", "These runs were for 5 cuts of its faces together."]}}